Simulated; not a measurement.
{"formula": "ZnIrTaO6", "space_group": "P4_2nm", "property": "effective masses", "method": {"name": "r²SCAN without spin–orbit coupling or phonons, as the bare bands' conductivity masses, averaged over each edge's carriers at 300 K", "program": "The DFT code and BoltzTraP2 26.3.1"}, "notes": ["A carrier's mass is the harmonic mean over directions.", "The distance to the next band is the least at one k-point, among the states within 0.1 eV of the edge.", "Spin–orbit coupling on its heavy atoms can change the masses markedly.", "The moments are held in their order, which a real crystal may have lost at 300 K. Another order, even of nearly the same energy, can halve or double a heavy mass.", "Values are capped at 50 mₑ. A heavier mass is only rough, and the interpolation's noise can make it far too light.", "The remaining notes are on the crystal's structure and ground state.", "The magnetic orders were compared without spin–orbit coupling, which is strong on Ir, and can change which is lowest.", "r²SCAN can choose the wrong magnetic order, or give one to a crystal that really has none."], "caution": "Some of these results are doubtful; see the notes after them.", "values": {"electron_mass_mₑ": 4.1, "electron_masses_by_direction_mₑ": {"in the ab plane": 2.7, "along c": "over 50"}, "electron_density_of_states_mass_mₑ": 9.0, "effective_density_of_conduction_states_at_300_K_per_cm3": 6.8e+20, "distance_to_the_next_conduction_band_of_its_spin_eV": 0.0, "hole_mass_mₑ": 3.4, "hole_masses_by_direction_mₑ": {"in the ab plane": 7.9, "along c": 1.6}, "hole_density_of_states_mass_mₑ": 6.3, "effective_density_of_valence_states_at_300_K_per_cm3": 3.9e+20, "distance_to_the_next_valence_band_of_its_spin_eV": 0.15}, "structure": {"cell": {"a": 4.644, "c": 9.282}, "sites": [["Zn", "2a", 0, 0, 0], ["Ir", "2a", 0, 0, 0.3325], ["Ta", "2a", 0, 0, 0.6649], ["O", "4c", 0.1905, 0.1905, 0.4996], ["O", "4c", 0.1996, 0.1996, 0.1742], ["O", "4c", 0.2091, 0.2091, 0.823]], "relaxed_in": "r²SCAN", "starting_structure": "a calculated one from the Alexandria database"}, "ground_state": {"method": "r²SCAN", "program": "dft", "energy_above_hull_meV_per_atom": 70, "magnetic_order": "antiferromagnetic"}, "notes_on_the_results": {"notes": ["Electrons: 2.74 mₑ in the ab plane and 300 along c, with a harmonic mean of 4.09. Their density-of-states mass, with all bands and valleys, is 8.99 mₑ. Two bands of one spin meet at the edge, to within 5 meV.", "The gap of these bands, 0.32 eV, is well under HSE06's, 1.51, but HSE06 can overstate the gaps of such compounds, so either may be the nearer.", "The real crystal may be a metal, without these band edges.", "The magnetic cell is twice as large as the crystal's primitive cell. That folds the bands, so the next band can be the same one, brought from another wavevector.", "The remaining notes are on the crystal's structure and ground state.", "The ground state's band edges weren't searched for again with spin–orbit coupling, so its gap with that may be too wide.", "Without a U, the gap in r²SCAN of a compound with moments on an open d shell can be several times too narrow.", "By the formula's charges, its Ir has four 5d electrons, and in an octahedron spin–orbit coupling usually leaves such an ion with no moment (J = 0). So the real crystal may well have no moments on Ir, and no order of them. In our tests K₂OsBr₆ and Ba₂YIrO₆ kept their moments even with the coupling, though both are really non-magnetic (Warzanowski et al., doi:10.1103/PhysRevB.108.125120, 2023; and Hammerath et al., arXiv:1707.06027, 2017)."], "on_the_method": {"known_error": "We have no test on magnets or on bands as narrow as its electrons' and holes', whose masses depend strongly on the functional, and whose real carriers often hop as small polarons."}}, "run_times": {"this_property": ["r²SCAN single point with band energies, 7 runs (36 atoms, 243 k-points, spin-polarised): from 36 s (bands at 1 k-point) to 5.3 min (bands at 320 k-points) on 16 vCPUs (AMD EPYC), summing to 18 min.", "BoltzTraP2, band interpolation and Boltzmann transport (36 atoms, 18 bands, 368 irreducible k-points): 12 s on 4 vCPUs (AMD EPYC).", "Together these used 4.7 vCPU-hours."]}}